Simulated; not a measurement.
{"material": "amorphous SiO₂/largely crystalline HfO₂ with an oxide layer of 75% Ge and 25% Ta", "family": "dipole layers between amorphous silica and largely crystalline hafnia", "design": {"dopant": "Ta", "codopant": "Ge", "share": 75}, "added_cations_1e14_per_cm2": {"Ge": 5.44, "Ta": 1.81}, "method": "Learned potentials made this structure. NEP89 quenched the two films, and PET-MAD relaxed them, and then, with every mass set to 25 u, melted the middle of the stack at 5000 K, held it at 3200 K for 4.5 ps, cooled it to 1400 K in 9 ps and then to 100 K, and relaxed it. r²SCAN at 500 eV (PAW, Γ point, dipole correction) then relaxed it for up to 12 steps, towards 0.12 eV/Å. Atoms tagged 0 stayed where the potentials put them, and those tagged 2 moved as one body. The undoped stacks' and crystalline oxides' values were calculated beforehand in the DFT code, with the same PAW files. A threshold shift is the vacuum step of a blank, which is the same stack with a layer of HfO₂, less this stack's.", "check_against_measurements": "This method missed its check: for six elements, differences between mean shifts were 0.32 V off, where 0.25 was allowed and predicting no change gives 0.44. That supports a large change's direction, and not its size. The other quantities are unchecked. No measured shift was compared for Ge.", "limits": "There is no silicon channel, gate metal or fixed charge, and the layer was put at the interface by hand. The potentials have no explicit long-range electrostatics. PET-MAD's energies favour large dipoles more than r²SCAN's do, so it probably exaggerates differences between layers. The slab's free faces can set its gap. The melt's height is fixed by an assumed volume for each oxide, which the added thickness mostly repeats.", "note": "This is one small glass. Its step scatters from glass to glass by 0.6 to 1.2 V, depending on the layer, so only the mean of many is a prediction. A state's shares are as the DFT code divides it among the atoms, and another division would give other shares.", "zero_of_the_shifts": "The blank only adds HfO₂ to HfO₂, which should shift nothing, yet its vacuum step lies 0.26 ± 0.05 V from that of the stack with no layer, for an unknown cause. So the zero of these shifts is unsure by about that much, and those from the blank were mostly more negative than the measured ones. This layer's mean shift is negative from the blank and positive from the stack with no layer, so the calculation doesn't show which way it moves a threshold.", "threshold_shift_of_all_cells_V": {"mean": -0.209, "standard_error": 0.072, "cells": 126, "mean_from_the_stack_with_no_layer": 0.06}, "r2SCAN": {"vacuum_step_hafnia_less_silica_eV": -1.116, "slab_gap_eV": 3.618, "highest_filled_state_shares": {"O": 0.94, "Si": 0.0, "Hf": 0.05, "Ge": 0.01, "Ta": 0.0}, "lowest_empty_state_shares": {"O": 0.41, "Si": 0.0, "Hf": 0.04, "Ge": 0.11, "Ta": 0.44}, "threshold_shift_V": -0.173, "largest_force_left_eV_per_angstrom": 0.21, "dopants": {"Ge": {"effective_coordination_number": 4.23, "oxygen_bond_angstrom": 1.782, "share_of_its_oxygens_on_Si": 0.25, "share_of_its_oxygens_on_Hf": 0.58}, "Ta": {"effective_coordination_number": 4.56, "oxygen_bond_angstrom": 1.907, "share_of_its_oxygens_on_Si": 0.1, "share_of_its_oxygens_on_Hf": 0.7}}, "Si_O_Si_bridges": 42, "oxygens_on_one_Si": 12, "O_O_bonds": 0}, "structure_from_the_learned_potentials": {"cell_angstrom": [10.5, 10.5, 29.0], "elements": "O O O Si O Si Si Si Si O O O Si O O Si O O Si O Si O O Si O Si O Si O Si O O O O O Si O O Si O Si O O O O O O Si O O O O O O O Si O Si Si Si Si O Si O O O O O Si O O O O Hf O Hf Hf O O O O O O O O O Hf Hf O O O Hf O Hf O O O O Hf O Hf O O O Hf O Hf Hf O O O O Hf Hf Hf O Hf Hf O Hf O O O Hf Hf Hf O O O Hf O Hf O O O O O O O O Hf O O O Ge O Ta O O O Ge O O O Ge O O O O Ge O O Ge O O O O Ta Ge", "tags": "1010011110010111110000110000100011111101010100100001000111101011010101002212212212222111212111222221221121112122122111121111221212211121211112221111111111111111111111111", "positions_angstrom": [[2.994, 5.596, 9.766], [8.64, 5.703, 7.348], [2.198, 9.772, 8.95], [5.654, 4.928, 6.538], [6.681, 10.021, 8.648], [5.341, 0.328, 8.36], [0.928, 3.675, 11.671], [3.752, 6.73, 10.641], [1.727, 4.897, 9.053], [6.353, 4.644, 7.984], [8.553, 8.902, 7.23], [2.49, 3.682, 12.194], [1.719, 0.686, 8.329], [8.511, 2.126, 11.251], [7.377, 7.43, 12.144], [8.189, 0.52, 10.976], [4.425, 9.674, 7.678], [0.476, 2.131, 11.938], [2.967, 1.622, 5.76], [2.766, 3.223, 5.449], [8.082, 9.222, 8.727], [2.188, 3.916, 7.818], [8.311, 8.048, 9.823], [1.251, 0.917, 11.152], [8.873, 7.211, 5.201], [7.969, 4.474, 8.195], [9.904, 9.843, 5.189], [2.728, 4.519, 6.402], [10.47, 4.811, 12.311], [0.227, 0.651, 5.73], [0.451, 7.987, 6.57], [4.494, 1.259, 5.266], [6.279, 2.93, 10.251], [8.812, 0.036, 9.534], [8.372, 4.389, 9.742], [3.399, 8.779, 8.544], [1.254, 1.478, 9.628], [10.003, 7.543, 11.98], [8.563, 2.838, 5.807], [2.76, 0.996, 11.736], [8.208, 5.837, 5.777], [4.628, 0.94, 9.702], [2.876, 1.287, 7.354], [4.809, 2.277, 12.206], [8.455, 3.114, 7.421], [5.592, 3.574, 5.673], [2.744, 7.278, 11.795], [9.53, 8.482, 6.016], [0.432, 0.506, 7.345], [6.58, 5.996, 5.73], [1.726, 0.815, 5.068], [4.141, 8.07, 9.788], [4.114, 5.325, 6.664], [0.811, 6.047, 8.356], [7.326, 1.817, 5.392], [8.612, 8.2, 11.461], [3.968, 6.035, 15.634], [3.245, 2.29, 12.58], [5.459, 6.513, 15.261], [1.43, 6.865, 7.104], [5.507, 1.647, 10.874], [1.761, 5.754, 5.953], [7.659, 3.485, 10.895], [0.881, 4.06, 10.112], [8.563, 4.352, 5.121], [5.141, 6.016, 11.051], [5.712, 1.647, 7.505], [8.627, 9.771, 11.945], [5.797, 2.002, 5.934], [0.804, 9.909, 11.397], [2.737, 7.598, 7.735], [9.898, 2.016, 5.426], [8.163, 2.978, 22.119], [9.636, 9.978, 23.504], [2.134, 0.875, 16.566], [9.638, 2.978, 23.504], [1.799, 8.227, 22.4], [9.423, 8.068, 19.533], [0.432, 4.726, 23.871], [2.912, 6.477, 22.116], [2.877, 1.952, 14.116], [5.633, 6.479, 21.922], [8.491, 1.229, 23.932], [3.24, 4.728, 23.93], [8.161, 6.481, 22.12], [8.966, 2.722, 18.063], [5.359, 6.362, 19.864], [2.162, 6.617, 16.012], [0.432, 8.228, 23.874], [5.825, 8.034, 15.718], [5.632, 9.978, 21.923], [5.569, 10.045, 19.799], [1.583, 4.807, 20.191], [0.269, 6.441, 19.804], [0.386, 2.977, 21.916], [5.68, 1.227, 23.879], [2.914, 2.978, 22.115], [8.492, 8.23, 23.932], [4.386, 2.976, 23.506], [4.231, 1.34, 19.962], [7.05, 1.229, 22.408], [3.239, 1.228, 23.929], [1.643, 4.719, 16.717], [6.648, 5.595, 15.958], [7.051, 4.729, 22.406], [7.348, 4.506, 12.136], [2.795, 8.274, 18.59], [0.009, 9.996, 19.746], [0.383, 9.976, 21.917], [6.874, 4.86, 20.382], [0.384, 6.478, 21.917], [8.493, 4.73, 23.931], [1.254, 8.332, 12.507], [7.048, 8.229, 22.409], [1.801, 4.726, 22.4], [1.507, 1.389, 20.229], [2.815, 4.556, 18.558], [2.736, 1.272, 18.502], [4.354, 8.313, 19.908], [4.383, 9.977, 23.507], [9.579, 10.328, 17.96], [9.516, 4.738, 19.658], [6.856, 9.422, 18.253], [5.841, 9.867, 16.481], [1.8, 1.228, 22.4], [9.637, 6.478, 23.503], [9.451, 1.115, 20.234], [5.681, 4.727, 23.876], [3.613, 2.937, 17.902], [4.384, 6.476, 23.506], [5.636, 2.977, 21.922], [7.723, 4.424, 18.63], [4.578, 10.478, 15.072], [1.476, 8.084, 20.297], [3.239, 8.228, 23.928], [1.7, 9.951, 18.661], [0.432, 1.229, 23.871], [7.334, 0.713, 16.317], [4.421, 10.216, 17.982], [1.034, 2.869, 18.221], [10.388, 2.756, 19.923], [2.911, 9.978, 22.116], [8.16, 9.979, 22.119], [5.68, 8.228, 23.881], [8.827, 1.106, 17.105], [6.288, 3.119, 18.533], [2.769, 0.285, 14.995], [0.031, 4.136, 14.849], [6.637, 1.263, 20.333], [6.933, 6.416, 18.466], [6.412, 6.003, 12.227], [2.754, 8.388, 16.558], [1.304, 6.78, 18.087], [6.843, 8.168, 20.297], [5.378, 2.743, 20.019], [5.538, 6.193, 13.69], [3.84, 6.319, 18.436], [4.404, 4.373, 19.988], [9.979, 1.878, 15.966], [7.843, 7.997, 18.667], [8.568, 7.74, 16.959], [1.1, 6.747, 14.238], [8.247, 6.309, 16.036], [6.579, 0.506, 11.256], [9.072, 4.983, 16.946], [8.853, 6.336, 14.393], [1.776, 9.514, 14.034], [10.48, 3.578, 16.654], [10.327, 5.553, 13.86]]}, "structure_after_r2SCAN": {"cell_angstrom": [10.5, 10.5, 29.0], "elements": "O O O Si O Si Si Si Si O O O Si O O Si O O Si O Si O O Si O Si O Si O Si O O O O O Si O O Si O Si O O O O O O Si O O O O O O O Si O Si Si Si Si O Si O O O O O Si O O O O Hf O Hf Hf O O O O O O O O O Hf Hf O O O Hf O Hf O O O O Hf O Hf O O O Hf O Hf Hf O O O O Hf Hf Hf O Hf Hf O Hf O O O Hf Hf Hf O O O Hf O Hf O O O O O O O O Hf O O O Ge O Ta O O O Ge O O O Ge O O O O Ge O O Ge O O O O Ta Ge", "tags": "1010011110010111110000110000100011111101010100100001000111101011010101002212212212222111212111222221221121112122122111121111221212211121211112221111111111111111111111111", "positions_angstrom": [[3.048, 5.582, 9.735], [8.64, 5.703, 7.348], [2.186, 9.761, 8.936], [5.654, 4.928, 6.538], [6.681, 10.021, 8.648], [5.34, 0.332, 8.37], [0.967, 3.561, 11.762], [3.756, 6.705, 10.662], [1.742, 4.896, 9.073], [6.353, 4.644, 7.984], [8.553, 8.902, 7.23], [2.492, 3.518, 12.39], [1.719, 0.686, 8.329], [8.539, 2.113, 11.231], [7.385, 7.408, 12.184], [8.214, 0.508, 10.969], [4.426, 9.668, 7.704], [0.493, 2.007, 11.934], [2.967, 1.622, 5.76], [2.766, 3.223, 5.449], [8.082, 9.222, 8.727], [2.188, 3.916, 7.818], [8.313, 8.05, 9.833], [1.331, 0.844, 11.163], [8.873, 7.211, 5.201], [7.969, 4.474, 8.195], [9.904, 9.843, 5.189], [2.728, 4.519, 6.402], [10.453, 4.542, 12.545], [0.227, 0.651, 5.73], [0.451, 7.987, 6.57], [4.494, 1.259, 5.266], [6.288, 2.92, 10.274], [8.828, 0.03, 9.519], [8.381, 4.382, 9.737], [3.396, 8.768, 8.562], [1.35, 1.472, 9.662], [9.993, 7.513, 12.001], [8.563, 2.838, 5.807], [2.791, 0.888, 11.853], [8.208, 5.837, 5.777], [4.639, 0.94, 9.721], [2.876, 1.287, 7.354], [4.837, 2.211, 12.252], [8.455, 3.114, 7.421], [5.592, 3.574, 5.673], [2.701, 7.199, 11.802], [9.53, 8.482, 6.016], [0.432, 0.506, 7.345], [6.58, 5.996, 5.73], [1.726, 0.815, 5.068], [4.119, 8.062, 9.821], [4.114, 5.325, 6.664], [0.811, 6.047, 8.356], [7.326, 1.817, 5.392], [8.609, 8.177, 11.475], [4.103, 5.195, 15.641], [3.305, 2.147, 12.741], [5.526, 5.898, 15.411], [1.43, 6.865, 7.104], [5.528, 1.632, 10.896], [1.761, 5.754, 5.953], [7.684, 3.471, 10.894], [0.965, 4.104, 10.239], [8.563, 4.352, 5.121], [5.131, 6.029, 11.163], [5.712, 1.647, 7.505], [8.658, 9.758, 11.934], [5.797, 2.002, 5.934], [0.878, 9.824, 11.362], [2.737, 7.598, 7.735], [9.898, 2.016, 5.426], [7.895, 2.023, 22.52], [9.369, 9.022, 23.905], [2.116, 0.222, 16.77], [9.37, 2.022, 23.905], [1.531, 7.272, 22.802], [9.184, 7.158, 19.921], [0.164, 3.77, 24.272], [2.644, 5.522, 22.517], [3.082, 1.713, 14.29], [5.365, 5.524, 22.323], [8.223, 0.273, 24.333], [2.972, 3.772, 24.331], [7.893, 5.525, 22.521], [8.766, 1.854, 18.387], [5.136, 5.405, 20.23], [2.324, 5.569, 16.25], [0.164, 7.273, 24.275], [5.712, 7.348, 16.109], [5.364, 9.022, 22.324], [5.362, 9.113, 20.183], [1.289, 3.823, 20.676], [-0.049, 5.476, 20.258], [0.118, 2.021, 22.317], [5.412, 0.272, 24.28], [2.646, 2.022, 22.516], [8.224, 7.274, 24.334], [4.118, 2.021, 23.907], [3.968, 0.398, 20.43], [6.782, 0.273, 22.809], [2.971, 0.273, 24.33], [1.635, 3.758, 16.918], [6.673, 4.901, 16.025], [6.783, 3.773, 22.807], [7.381, 4.48, 12.135], [2.479, 7.156, 19.008], [-0.126, 9.123, 20.102], [0.115, 9.021, 22.318], [6.623, 3.944, 20.759], [0.116, 5.523, 22.318], [8.225, 3.775, 24.332], [1.235, 8.28, 12.486], [6.78, 7.274, 22.81], [1.534, 3.771, 22.802], [1.249, 0.417, 20.515], [2.51, 3.618, 19.008], [2.646, 0.255, 18.836], [4.108, 7.368, 20.2], [4.115, 9.022, 23.908], [9.553, 9.526, 18.285], [9.21, 3.799, 20.108], [6.681, 8.553, 18.636], [5.722, 9.157, 16.857], [1.532, 0.273, 22.801], [9.369, 5.523, 23.904], [9.232, 0.195, 20.606], [5.413, 3.772, 24.277], [3.375, 2.011, 18.389], [4.116, 5.521, 23.907], [5.368, 2.021, 22.323], [7.499, 3.509, 19.002], [4.495, 9.887, 15.409], [1.172, 7.168, 20.7], [2.971, 7.272, 24.329], [1.587, 8.966, 18.968], [0.164, 0.273, 24.272], [7.281, -0.122, 16.644], [4.351, 9.526, 18.33], [0.774, 2.218, 18.601], [10.161, 1.847, 20.3], [2.643, 9.023, 22.517], [7.892, 9.023, 22.52], [5.412, 7.272, 24.282], [8.764, 0.28, 17.433], [6.044, 2.213, 18.961], [2.808, 0.01, 15.128], [-0.15, 3.423, 15.113], [6.393, 0.304, 20.732], [6.707, 5.483, 18.793], [6.445, 5.961, 12.293], [2.601, 7.297, 17.028], [1.107, 5.575, 18.64], [6.584, 7.213, 20.666], [5.097, 1.818, 20.423], [5.692, 6.032, 13.823], [3.661, 5.302, 18.74], [4.127, 3.453, 20.432], [9.908, 1.081, 16.287], [7.613, 7.084, 19.041], [8.43, 6.909, 17.395], [1.233, 5.955, 14.624], [8.254, 5.546, 16.363], [6.608, 0.491, 11.255], [8.942, 4.155, 17.307], [8.967, 5.808, 14.784], [1.805, 9.286, 14.111], [10.359, 2.793, 16.934], [10.374, 4.926, 14.23]]}, "run_times": ["melt and quench of 2 cells with the learned potential PET-MAD, 64 runs (169 atoms): 2,138 to 6,758 s each on 4 vCPUs (AMD EPYC, Intel Xeon).", "r²SCAN relaxation, 127 runs (169 atoms): 109 to 902 s each on 16 vCPUs (AMD EPYC, Intel Xeon).", "HSE06 single point, 4 runs (169 atoms): 449 to 876 s each on 16 vCPUs (AMD EPYC, Intel Xeon)."]}